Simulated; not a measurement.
{"formula": "ZrCo2Si2", "space_group": "I4/mmm", "property": "plasma frequency and Fermi velocity", "method": {"name": "r²SCAN", "program": "The DFT code and BoltzTraP2 26.3.1", "known_error": "In our tests on 28 metals, its plasma frequencies missed the measured ones by 13% in the median and were mostly too high, most of all in the magnets Fe and FeSn, at 1.7 and 2.6 times the measured."}, "notes": ["BoltzTraP2 interpolated the bands from 264 irreducible k-points. The sums over the Fermi surface are at 300 K, without spin–orbit coupling. The plasma frequency is Drude's, unscreened. All electrons are taken to have one mean free path λ, which isn't calculated. Correlations that make electrons heavier are left out."], "values": {"plasma_frequency_eV": 4.45, "rms_fermi_velocity_1e5_m_per_s": 4.96, "resistivity_times_mean_free_path_1e-16_ohm_m2": 12.9, "lowest_plasma_frequency_eV": 3.76, "highest_plasma_frequency_eV": 5.58, "resistivity_times_mean_free_path_along_best_axis_1e-16_ohm_m2": 8.7, "resistivity_times_mean_free_path_along_worst_axis_1e-16_ohm_m2": 17.0}, "structure": {"cell": {"a": 3.72, "c": 9.598}, "sites": [["Zr", "2a", 0, 0, 0], ["Co", "4d", 0, 0.5, 0.25], ["Si", "4e", 0, 0, 0.3772]], "relaxed_in": "r²SCAN", "starting_structure": "a calculated one from the Materials Project"}, "ground_state": {"method": "r²SCAN", "program": "dft", "energy_above_hull_meV_per_atom": 0, "magnetic_order": "none"}, "notes_on_the_results": {"notes": ["The plasma frequency is 3.76 eV in the ab plane and 5.58 along c, with a root mean square of 4.45.", "The resistivity times λ is 17.0 × 10⁻¹⁶ Ω m² in the ab plane and 8.70 along c, with a harmonic mean of 12.9."]}, "run_times": {"this_property": ["r²SCAN single point with band energies, 3 runs (5 atoms, 800 k-points): from 6 s (bands at 108 k-points) to 13 s (bands at 264 k-points) on 4 vCPUs, summing to 29 s.", "BoltzTraP2, band interpolation and Boltzmann transport, 2 runs (5 atoms): 5 s (4 bands, 108 irreducible k-points) and 7 s (5 bands, 264 irreducible k-points) on 4 vCPUs (Intel Xeon).", "Together these used 2.7 vCPU-minutes."]}}